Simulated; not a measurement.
{"formula": "Li2MoO3(TeO3)", "space_group": "P2_1/c", "property": "orbital make-up of the electronic states", "method": {"name": "r²SCAN, with Löwdin's projections of the states", "program": "our DFT code", "known_error": "In our tests on 61 crystals, our DFT code and VASP agreed within 0.05 eV on a centre and 1 point on a share nine times in ten, but another choice of orbitals often changes a share by 10 to 60% of itself, and typically moves a centre by 0.1 eV, or by 0.3 for an early metal's d and 0.7 for a metal's p."}, "notes": ["Our DFT code projects the states on free atoms' orbitals, made orthogonal by Löwdin's method, and our own script averages over energy, so counts and shares are approximate.", "A shell's centre is the mean energy of the middle 80% of its filled states, over all its element's atoms, and its marks are the means around their 10% and 90% points. Its count includes its share of the bonds, so a formally empty shell has one too.", "What a shell has below the lowest energy that is counted, as in the 2s bands of N, O and F, is left out, so its count can be short.", "Energies are from the valence-band top, and states are counted down to −12 eV, or −17 for Te 5s. A shell may have gaps between its marks, so its centre is a mean and needn't be a level. Weight in a distant band can pull a mark far out, and the centre too.", "The shares of the highest filled and the lowest empty state are means over any states that are degenerate with them. Those within 0.3 eV can differ, since a flatter band nearby can outweigh that state.", "The rest of the states lies in shells that aren't named, such as most elements' outer s, or in no orbital, as between the atoms. Most metals' empty p shells aren't projected on, so their neighbours' counts and shares take in part of that weight.", "These states are calculated without spin–orbit coupling, which would split Te 5p.", "The remaining notes are on the crystal's structure and ground state.", "In a wide-gap oxide of Ti, V, Nb, Ta, Mo or W, the gap in r²SCAN is typically 0 to 15% below the measured edge of absorption, by our tests."], "values": {"filled_shells": {"Mo 4d": {"electrons_per_atom": 3.4, "centre_eV": -4.2, "lower_mark_eV": -5.4, "upper_mark_eV": -2.7}, "Te 5s": {"electrons_per_atom": 1.4, "centre_eV": -7.87, "lower_mark_eV": -9.7, "upper_mark_eV": -0.8}, "Te 5p": {"electrons_per_atom": 1.9, "centre_eV": -3.94, "lower_mark_eV": -5.7, "upper_mark_eV": -0.9}, "O 2p": {"electrons_per_atom": 4.9, "centre_eV": -2.47, "lower_mark_eV": -5.0, "upper_mark_eV": -0.7}}, "shares_within_0.3_eV_of_the_valence_band_top_percent": {"O 2p": 73, "Te 5p": 12, "Te 5s": 11, "Mo 4d": 1, "the rest": 3}, "shares_within_0.3_eV_of_the_conduction_band_bottom_percent": {"Mo 4d": 56, "O 2p": 31, "Te 5p": 5, "the rest": 7}, "shares_of_the_highest_filled_state_percent": {"O 2p": 71, "Te 5s": 13, "Te 5p": 13, "the rest": 3}, "shares_of_the_lowest_empty_state_percent": {"Mo 4d": 58, "O 2p": 27, "Te 5p": 6, "the rest": 9}}, "structure": {"cell": {"a": 5.378, "b": 13.071, "c": 8.437, "beta": 124.49}, "sites": [["Li", "4e", 0.0335, 0.0685, 0.2348], ["Li", "4e", 0.2606, 0.1458, 0.0169], ["Mo", "4e", 0.4736, 0.0892, 0.7545], ["Te", "4e", 0.1845, 0.7081, 0.9351], ["O", "4e", 0.1661, 0.055, 0.7675], ["O", "4e", 0.1943, 0.691, 0.71], ["O", "4e", 0.2179, 0.2495, 0.6908], ["O", "4e", 0.3025, 0.0209, 0.1627], ["O", "4e", 0.3107, 0.091, 0.5078], ["O", "4e", 0.3329, 0.6553, 0.4652]], "relaxed_in": "r²SCAN", "starting_structure": "a measured one from the Crystallography Open Database"}, "ground_state": {"method": "r²SCAN", "program": "our DFT code", "energy_above_hull_meV_per_atom": 10, "magnetic_order": "none"}, "run_times": {"this_property": ["Our DFT code, r²SCAN single point with density of states (40 atoms, 60 k-points, 440-point k-mesh for the density of states): 86 s on 16 vCPUs (AMD EPYC)."]}}